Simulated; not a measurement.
{"formula": "LaCuZnGe2", "space_group": "I-4m2", "property": "orbital make-up of the electronic states", "method": {"name": "r²SCAN, with Löwdin's projections of the states", "program": "our DFT code", "known_error": "In our tests on 61 crystals, our DFT code and VASP agreed within 0.05 eV on a centre and 1 point on a share nine times in ten, but another choice of orbitals often changes a share by 10 to 60% of itself, and typically moves a centre by 0.1 eV, or by 0.3 for an early metal's d and 0.7 for a metal's p."}, "notes": ["Our DFT code projects the states on free atoms' orbitals, made orthogonal by Löwdin's method, and our own script averages over energy, so counts and shares are approximate.", "A shell's centre is the mean energy of the middle 80% of its filled states, over all its element's atoms, and its marks are the means around their 10% and 90% points. Its count includes its share of the bonds, so a formally empty shell has one too.", "In our tests against measurement (in arXiv:1505.05245 and arXiv:2007.11150), r²SCAN put the d states of Zn and Cd 1.6 to 3.2 eV too high.", "Energies are from the Fermi level, and states are counted down to −12 eV, or −17 for La 5d, Zn 3d, Ge 4s and Ge 4p. A shell may have gaps between its marks, so its centre is a mean and needn't be a level. Weight in a distant band can pull a mark far out, and the centre too.", "Densities of states are of both spins, and are converged to about 5%, except beside narrow peaks and in dips. Those at the Fermi level are averaged over about 0.1 eV, so beside a steep edge they take in its tail.", "The rest of the states lies in shells that aren't named, such as most elements' outer s, or in no orbital, as between the atoms. Most metals' empty p shells aren't projected on, so their neighbours' counts and shares take in part of that weight.", "The d shell of La is wide enough to take in part of the neighbours' states, so its weight in the filled states and at the Fermi level can be too high.", "The f shell of La is empty in the free atom, so its count is mixed in from other states, and its weight in the filled states and at the Fermi level depends much on the projection."], "values": {"filled_shells": {"La 5d": {"electrons_per_atom": 2.3, "centre_eV": -3.2, "lower_mark_eV": -8.9, "upper_mark_eV": -0.8}, "La 4f": {"electrons_per_atom": 0.2, "centre_eV": -1.93, "lower_mark_eV": -5.8, "upper_mark_eV": -0.2}, "Cu 3d": {"electrons_per_atom": 9.7, "centre_eV": -3.68, "lower_mark_eV": -4.4, "upper_mark_eV": -2.6}, "Zn 3d": {"electrons_per_atom": 9.9, "centre_eV": -8.24, "lower_mark_eV": -8.6, "upper_mark_eV": -7.9}, "Ge 4s": {"electrons_per_atom": 1.4, "centre_eV": -9.41, "lower_mark_eV": -11.1, "upper_mark_eV": -3.9}, "Ge 4p": {"electrons_per_atom": 3.3, "centre_eV": -3.57, "lower_mark_eV": -7.1, "upper_mark_eV": -1.2}}, "states_at_the_fermi_level_per_eV_per_atom": 0.29, "mean_states_per_eV_per_atom_in_ranges_from_the_fermi_level": {"−1.5 to 0 eV": 0.26, "−0.3 to 0 eV": 0.23, "0 to 0.3 eV": 0.43, "0 to 1.5 eV": 0.49}, "shares_at_the_fermi_level_percent": {"La 5d": 34, "Ge 4p": 32, "La 4f": 9, "Cu 3d": 7, "Ge 4s": 5, "Zn 3d": 1, "the rest": 13}, "states_at_the_fermi_level_per_eV_per_atom_of_its_element": {"La 5d": 0.5, "La 4f": 0.13, "Cu 3d": 0.097, "Zn 3d": 0.013, "Ge 4s": 0.035, "Ge 4p": 0.23}}, "structure": {"cell": {"a": 4.273, "c": 10.296}, "sites": [["La", "2a", 0, 0, 0], ["Cu", "2c", 0, 0.5, 0.25], ["Zn", "2d", 0, 0.5, 0.75], ["Ge", "4e", 0, 0, 0.3779]], "relaxed_in": "r²SCAN", "starting_structure": "a calculated one from the Alexandria database"}, "ground_state": {"method": "r²SCAN", "program": "our DFT code", "energy_above_hull_meV_per_atom": 13, "magnetic_order": "none"}, "notes_on_the_results": {"notes": ["Within 1.5 eV of the Fermi level the density of states, per eV and atom and averaged over about 0.1 eV, is highest (1.10) at the upper end of that range. Within 1.5 eV of the Fermi level it is lowest (0.14) at −0.40 eV."]}, "run_times": {"this_property": ["Our DFT code, r²SCAN single point with density of states (5 atoms, 9×9×9 k-mesh, 17×17×17 k-mesh for the density of states): 65 s on 4 vCPUs (AMD EPYC)."]}}